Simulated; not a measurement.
{"formula": "CdZn2(PO4)2", "space_group": "P-1", "property": "refractive index and optical absorption", "method": {"name": "r²SCAN by independent particles, moved to HSE06's gap, without excitons, local fields, phonons or spin–orbit coupling", "program": "dft", "known_error": "In our tests on 54 crystals with direct gaps over 1.2 eV, it missed the refractive index measured below the gap by 3% on average, while Abbe numbers were about a quarter too high, and absorption near the edge was often only half the measured."}, "notes": ["The remaining notes are on the crystal's structure and ground state.", "The gap in r²SCAN is typically 20 to 30% too narrow, by our tests."], "structure": {"cell": {"a": 5.15, "b": 5.221, "c": 6.483, "alpha": 74.93, "beta": 86.01, "gamma": 65.24}, "sites": [["Cd", "1a", 0, 0, 0], ["Zn", "2i", 0.2945, 0.2438, 0.3127], ["P", "2i", 0.3447, 0.3798, 0.7732], ["O", "2i", 0.1165, 0.6867, 0.6783], ["O", "2i", 0.2565, 0.244, 0.9921], ["O", "2i", 0.3657, 0.6048, 0.2007], ["O", "2i", 0.3844, 0.1699, 0.6302]], "relaxed_in": "r²SCAN", "starting_structure": "a calculated one from the Open Quantum Materials Database"}, "values": {"refractive_index_at_long_wavelengths": 1.72, "electronic_permittivity": 2.94, "refractive_index_at_589_nm": 1.73, "refractive_index_at_589_nm_by_polarisation": {"at 28° from c": 1.71, "at 16° from b": 1.74, "at 30° from a": 1.75}, "birefringence_at_long_wavelengths": 0.039, "birefringence_at_589_nm": 0.041, "abbe_number": 61, "onset_of_direct_absorption_at_1_per_μm_eV": 5.72, "onset_above_band_gap_eV": 0.97, "onset_of_direct_absorption_at_10_per_μm_eV": 6.71, "direct_absorption_at_589_nm_per_μm": 0, "efficiency_of_an_ideal_solar_cell_0.5_μm_thick_by_direct_absorption_percent": 0.0}, "ground_state": {"method": "r²SCAN", "program": "dft", "energy_above_hull_meV_per_atom": 8, "magnetic_order": "none"}, "notes_on_the_results": {"notes": ["Every transition is moved up by 1.26 eV, which makes the least direct gap 5.01 eV, as in HSE06. The band gap in HSE06 is 4.75 eV, and without phonons nothing is absorbed between the two.", "The transition across r²SCAN's least direct gap, at Γ, is forbidden or nearly so: its Kane energy 2|p|²/m is under 0.01 eV. The first transition at that point whose mean Kane energy is 1 eV or more lies 1.07 eV higher.", "Direct absorption that is under 1 per μm, but can still matter in a thick piece, begins at the least direct gap of 5.01 eV.", "Some polarisation reaches 1 per μm at 5.38 eV, and at 5.83 eV all of them do, a spread of 0.45 eV. The first polarisation lies at 48° from b and the last at 13° from c, 68° apart.", "Up to 12 eV, the mean ε₂, smoothed by 0.1 eV, has a peak of 1.3 at 7.6 eV.", "The onsets share the error of HSE06's gap. In our tests on crystals other than halides to which it gave 4 to 6 eV, HSE06 missed 14 measured band gaps by 0.4 eV on average, nearly always too narrow, and 28 edges of absorption by as much, either way."]}, "run_times": {"this_property": ["HSE06 single point with band energies (13 atoms, 40 k-points, bands at 5 k-points): 18 s on 16 vCPUs (Intel Xeon).", "r²SCAN single point with independent-particle optics (13 atoms, 120 k-points, 60-point k-mesh for the optics, 87 bands, k·p interpolation between the k-points): 71 s on 4 vCPUs (Intel Xeon).", "r²SCAN single point with independent-particle optics (13 atoms, 120 k-points, 1 k-point for the optics, 22 empty bands): 30 s on 4 vCPUs (Intel Xeon).", "Together these used 12 vCPU-minutes."]}}